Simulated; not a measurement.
{"formula": "YScSe3", "space_group": "Cmcm", "property": "spin–orbit splittings at the band edges", "method": {"name": "r²SCAN with spin–orbit coupling", "program": "dft", "known_error": "In our tests on 11 semiconductors with no atom heavier than tellurium, r²SCAN's split-off energies were typically 5% under the measured ones (in Carrier and Wei, arXiv:cond-mat/0403409), while its gaps are usually too narrow, and its spin splittings have had only one test against measurement (Sakano et al., arXiv:1205.3005)."}, "notes": ["The bands, and so the gap, were made self-consistent with spin–orbit coupling, with no atom moved.", "The crystal has an inversion, which with time reversal keeps every level twofold, so no band's spins are split.", "Coordinates of k are in the reciprocal axes of the conventional cell."], "caution": "Some of these results are doubtful; see the notes after them.", "structure": {"cell": {"a": 3.874, "b": 12.67, "c": 9.648}, "sites": [["Y", "4c", 0, 0.2519, 0.25], ["Sc", "4a", 0, 0, 0], ["Se", "4c", 0, 0.9142, 0.25], ["Se", "8f", 0, 0.3576, 0.5627]], "relaxed_in": "r²SCAN", "starting_structure": "a calculated one, made by putting other elements into a structure from the Materials Project or the Crystallography Open Database and relaxing it with the learned potential PET-OMat"}, "values": {"r²SCAN_gap_without_the_coupling_eV": 0.5, "r²SCAN_gap_with_the_coupling_eV": 0.45, "valence_top_at": "Γ", "conduction_bottom_at": "zone-boundary point k = (0, 1, 0)", "valence_spin_splitting_meV": 0, "valence_spin_splitting_coefficient_α_eV_Å": 0, "conduction_spin_splitting_meV": 0, "conduction_spin_splitting_coefficient_α_eV_Å": 0}, "ground_state": {"method": "r²SCAN", "program": "dft", "energy_above_hull_meV_per_atom": 23, "magnetic_order": "none"}, "notes_on_the_results": {"notes": ["Without the coupling, the valence edge at Γ has three levels within 449 meV. With it, the second pair of levels there lies 314 meV lower than the first, and the third 634 meV lower. The closest fit to one threefold level has a split-off energy of 375 meV. That doesn't count as a value, since levels so far apart may be unrelated, and fit by chance.", "Without the coupling, the conduction edge isn't a threefold level that lies clear of the other bands, so it gets no split-off energy.", "The remaining notes are on the crystal's structure and ground state.", "In r²SCAN, a gap as narrow as this crystal's is often half the real one, or less."]}, "run_times": {"this_property": ["r²SCAN+SOC single point with band energies (10 atoms, 80 k-points, with a search for the band edges over many further k-points): 14 s on 16 vCPUs (AMD EPYC)."]}}